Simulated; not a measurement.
{"formula": "Ti6GaP2", "space_group": "P-62m", "property": "orbital make-up of the electronic states", "method": {"name": "r²SCAN, with Löwdin's projections of the states", "program": "our DFT code", "known_error": "In our tests on 61 crystals, our DFT code and VASP agreed within 0.05 eV on a centre and 1 point on a share nine times in ten, but another choice of orbitals often changes a share by 10 to 60% of itself, and typically moves a centre by 0.1 eV, or by 0.3 for an early metal's d and 0.7 for a metal's p."}, "notes": ["Our DFT code projects the states on free atoms' orbitals, made orthogonal by Löwdin's method, and our own script averages over energy, so counts and shares are approximate.", "A shell's centre is the mean energy of the middle 80% of its filled states, over all its element's atoms, and its marks are the means around their 10% and 90% points. Its count includes its share of the bonds, so a formally empty shell has one too.", "Energies are from the Fermi level, and states are counted down to −17 eV. A shell may have gaps between its marks, so its centre is a mean and needn't be a level. Weight in a distant band can pull a mark far out, and the centre too.", "Densities of states are of both spins, and are converged to about 5%, except beside narrow peaks and in dips. Those at the Fermi level are averaged over about 0.1 eV, so beside a steep edge they take in its tail.", "The rest of the states lies in shells that aren't named, such as most elements' outer s, or in no orbital, as between the atoms. Most metals' empty p shells aren't projected on, so their neighbours' counts and shares take in part of that weight."], "values": {"filled_shells": {"Ti 3d": {"electrons_per_atom": 3.0, "centre_eV": -1.52, "lower_mark_eV": -4.8, "upper_mark_eV": -0.4}, "Ga 4s": {"electrons_per_atom": 1.2, "centre_eV": -7.01, "lower_mark_eV": -7.9, "upper_mark_eV": -4.2}, "Ga 4p": {"electrons_per_atom": 2.7, "centre_eV": -2.31, "lower_mark_eV": -4.6, "upper_mark_eV": -1.0}, "P 3p": {"electrons_per_atom": 3.9, "centre_eV": -4.15, "lower_mark_eV": -5.4, "upper_mark_eV": -2.4}}, "states_at_the_fermi_level_per_eV_per_atom": 0.36, "mean_states_per_eV_per_atom_in_ranges_from_the_fermi_level": {"−1.5 to 0 eV": 1.0, "−0.3 to 0 eV": 0.58, "0 to 0.3 eV": 0.33, "0 to 1.5 eV": 0.74}, "shares_at_the_fermi_level_percent": {"Ti 3d": 90, "P 3p": 3, "Ga 4p": 2, "the rest": 5}, "states_at_the_fermi_level_per_eV_per_atom_of_its_element": {"Ti 3d": 0.48, "Ga 4s": 0.008, "Ga 4p": 0.051, "P 3p": 0.045}}, "structure": {"cell": {"a": 6.722, "c": 3.524}, "sites": [["Ti", "3f", 0.4146, 0, 0], ["Ti", "3g", 0.7381, 0, 0.5], ["Ga", "1a", 0, 0, 0], ["P", "2d", "1/3", "2/3", 0.5]], "relaxed_in": "r²SCAN", "starting_structure": "a calculated one from the Open Quantum Materials Database"}, "ground_state": {"method": "r²SCAN", "program": "our DFT code", "energy_above_hull_meV_per_atom": 47, "magnetic_order": "none"}, "notes_on_the_results": {"notes": ["Within 1.5 eV of the Fermi level the density of states, per eV and atom and averaged over about 0.1 eV, is highest (1.78) at −0.80 eV. It stays above half of that from −1.23 to −0.43 eV. Within 1.5 eV of the Fermi level it is lowest (0.14) at the lower end of that range."]}, "run_times": {"this_property": ["Our DFT code, r²SCAN single point with density of states (9 atoms, 360 k-points, 2,299-point k-mesh for the density of states): 64 s on 4 vCPUs (AMD EPYC)."]}}